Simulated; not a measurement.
{"material": "GaN with La on 16.7% of the cation sites, as a (0001) film at +1% biaxial strain", "wanted": "its permittivity, stiffness and piezoelectric constants", "series": ["GaN with 8 X on cation sites, in a cell of 48 formula units, as a film at +1% strain: the element X changes", "Wurtzites with 8 La on cation sites, in a cell of 48 formula units, as a film at +1% strain: the host changes", "GaN with n La on cation sites, in a cell of 48 formula units, as a film at +1% strain: the number n changes", "GaN with 8 La on cation sites, in a cell of 48 formula units, as a film: the strain changes"], "method": "Plane-wave PAW DFT in our DFT code, at 0 K, in a neutral periodic cell of 48 formula units, Ga40La8N48, with a smooth cutoff centred at 570 eV (510 in HSE06). Structures were searched with the learned potential PET-MAD, and relaxed on the forces of r²SCAN+rVV10. The cations are in one fixed quasi-random arrangement. The film is a bulk cell with no surfaces, whose plane is held at this strain from the same composition's stress-free wurtzite phase (positive is tensile). Its height is free. Values in r²SCAN, PBEsol and LDA are each relaxed again in that functional, on its own lattice. Gaps are between the last filled and the first empty level on four k-points that include Γ, after a search for lower electronic states, and HSE06's are on the r²SCAN+rVV10 structures. Optical permittivities and Born charges are by perturbation theory, on k-points that our DFT code refines. The ions' harmonic response, the stiffness and the Berry phases are by finite differences on a shifted 2×2×2 k-mesh.", "definitions": "Permittivities are relative and at fixed strain, stiffnesses are at fixed field, and piezoelectric constants are the proper ones. All are those of one domain, with no part from moving walls, hopping defects or a change of phase. Axis 3 is c, from a cation to the anion that it bonds along c, and the tensors are averaged about it. d33f = e33/C33 and e31f = e31 − e33·C13/C33 are a clamped film's, kt² = e33²/(e33² + ε₀·ε33·C33), and the sound speed is the longitudinal one at open circuit. Stiffnesses are the slopes of the stress in the strained state, and C13 is that of σ3. The effective polar frequency is that at which one vibration with all the Born charges' strength would give the ions' part of the permittivity. The shifts are means along axis 3, for a field or a strain along it, and linearity is tested only there. Coordinations are Hoppe's effective ones.", "known_errors": ["Mean errors of r²SCAN+rVV10 against measurements at room temperature, with marks that were set beforehand: undoped wurtzites' stiffness, 5% on 15 values (mark 10%); undoped wurtzites' piezoelectric constants, 17% on 6 values (mark 20%); undoped wurtzites' static permittivity, 8% on 5 values (mark 15%); d33 in wurtzite alloys other than AlScN, 57% on 4 values (mark 30%), which misses; their gain in d33, 37% on 6 changes with doping (mark 50%); wurtzites' optical permittivity, 12% on 11 values (mark 10%) and 37% on 5 changes with doping (mark 50%), which misses.", "For GaN alone, the sizes were off by these amounts: static permittivity +0 to +1% (2 values); stiffness −2 to +5% (5 values); optical permittivity +1% (1 value).", "Most alloys' measured values are films' or resonators', and laboratories differ by up to about half, so that error may not all be the method's. Strained films, GaN's piezoelectric constants and hosts other than AlN, GaN and ZnO weren't checked against measurements.", "Against denser k-meshes, in three alloys, the semilocal permittivities, stiffnesses and e33 moved by 0.2% at most, and the shears' e by under 2%.", "In 8 polar cells VASP, along our DFT code's patterns of shifts, differed on average by 12.6% in the ions' part of ε33, 1.2% in e33 and 0.3% in C33.", "In 12 nitride alloys, the standard deviation between two or three quasi-random arrangements was 0 to 8% in e33, 1 to 12% in d33f and 0 to 5% in ε33."], "phases": {"wurtzite": {"static_permittivity_33": {"r²SCAN+rVV10": 14.57, "r²SCAN": 14.73, "PBEsol": 15.62, "LDA": 15.06}, "static_permittivity_11": {"r²SCAN+rVV10": 13.04, "r²SCAN": 13.13, "PBEsol": 13.73, "LDA": 13.32}, "optical_permittivity_33": {"r²SCAN+rVV10": 6.29, "r²SCAN": 6.27, "PBEsol": 6.92, "LDA": 6.74}, "optical_permittivity_11": {"r²SCAN+rVV10": 6.28, "r²SCAN": 6.26, "PBEsol": 6.89, "LDA": 6.73}, "e33_C_per_m2": {"r²SCAN+rVV10": 1.04, "r²SCAN": 0.98, "PBEsol": 1.11, "LDA": 1.17}, "e31_C_per_m2": {"r²SCAN+rVV10": -0.45, "r²SCAN": -0.41, "PBEsol": -0.47, "LDA": -0.51}, "e15_C_per_m2": {"r²SCAN+rVV10": -0.41, "r²SCAN": -0.37, "PBEsol": -0.38, "LDA": -0.43}, "d33f_pm_per_V": {"r²SCAN+rVV10": 3.73, "r²SCAN": 3.55, "PBEsol": 4.27, "LDA": 4.2}, "e31f_C_per_m2": {"r²SCAN+rVV10": -0.81, "r²SCAN": -0.75, "PBEsol": -0.88, "LDA": -0.94}, "thickness_coupling_kt2_percent": {"r²SCAN+rVV10": 2.9, "r²SCAN": 2.6, "PBEsol": 3.3, "LDA": 3.5}, "C33_GPa": {"r²SCAN+rVV10": 279, "r²SCAN": 275, "PBEsol": 260, "LDA": 278}, "C11_GPa": {"r²SCAN+rVV10": 251, "r²SCAN": 248, "PBEsol": 238, "LDA": 254}, "C12_GPa": {"r²SCAN+rVV10": 116, "r²SCAN": 112, "PBEsol": 109, "LDA": 119}, "C13_GPa": {"r²SCAN+rVV10": 99, "r²SCAN": 96, "PBEsol": 95, "LDA": 102}, "C44_GPa": {"r²SCAN+rVV10": 68, "r²SCAN": 69, "PBEsol": 65, "LDA": 67}, "sound_speed_along_c_km_per_s": {"r²SCAN+rVV10": 6.83, "r²SCAN": 6.8, "PBEsol": 6.6, "LDA": 6.74}, "gap_eV": {"r²SCAN+rVV10": 1.64, "r²SCAN": 1.64, "PBEsol": 1.22, "LDA": 1.36, "HSE06": 2.51}, "lattice_constants_A": {"r²SCAN+rVV10": [3.346, 5.293], "r²SCAN": [3.355, 5.306], "PBEsol": [3.349, 5.289], "LDA": [3.318, 5.243]}, "what_explains_them_in_r²SCAN+rVV10": {"c_over_a": 1.582, "mean_u": 0.3831, "least_and_most_buckling_of_a_column_A": [0.14, 0.76], "volume_per_cation_site_A3": 25.66, "density_g_per_cm3": 6.164, "by_element": {"Ga": {"coordination": 3.9, "bond_A": 1.974, "bader_charge_e": 1.62, "born_charge_11_33_e": [2.71, 2.78], "shift_against_N_pm_per_MV_per_cm": 0.32, "shift_against_N_pm_per_percent_of_strain": 0.73}, "La": {"coordination": 4.1, "bond_A": 2.358, "bader_charge_e": 1.86, "born_charge_11_33_e": [3.85, 4.08], "shift_against_N_pm_per_MV_per_cm": 0.65, "shift_against_N_pm_per_percent_of_strain": 2.34}, "N": {"coordination": 3.5, "bond_A": 1.987, "bader_charge_e": -1.66, "born_charge_11_33_e": [-2.9, -3.0]}}, "mean_stress_in_the_plane_GPa": 3.1, "effective_polar_frequency_11_33_per_cm": [449, 419], "ions'_part_of_the_permittivity_33": {"linear": 8.28, "between fields of ±1 MV/cm": 8.29}, "with_the_ions_clamped": {"e33_C_per_m2": -0.93, "C33_GPa": 362}, "ions'_part_of_e33_C_per_m2": {"linear": 1.97, "between strains of ±0.5%": 1.97}}}}, "changes": {"from": "GaN with La on 16.7% of the cation sites, as a (0001) film at 0% biaxial strain", "the wurtzite phase's static permittivity along c": {"r²SCAN+rVV10": 0.16, "r²SCAN": 0.15, "PBEsol": 0.22, "LDA": 0.19, "methods_agree_on_the_sign": "yes"}, "the wurtzite phase's e33, in C/m²": {"r²SCAN+rVV10": 0.12, "r²SCAN": 0.13, "PBEsol": 0.14, "LDA": 0.13, "methods_agree_on_the_sign": "yes"}, "the wurtzite phase's d33 with its plane clamped, in pm/V": {"r²SCAN+rVV10": 0.56, "r²SCAN": 0.57, "PBEsol": 0.66, "LDA": 0.59, "methods_agree_on_the_sign": "yes"}, "the wurtzite phase's thickness coupling kt², in %": {"r²SCAN+rVV10": 0.7, "r²SCAN": 0.7, "PBEsol": 0.8, "LDA": 0.7, "methods_agree_on_the_sign": "yes"}, "the wurtzite phase's C33, in GPa": {"r²SCAN+rVV10": -10, "r²SCAN": -10, "PBEsol": -9, "LDA": -9, "methods_agree_on_the_sign": "yes"}}, "r²SCAN+rVV10_structure_of_the_wurtzite_phase": {"cell_A": [[10.038, 0.0, 0.0], [0.0, 11.591, 0.0], [0.0, 0.0, 10.586]], "fractional_positions": {"Ga": "0.0029 0.0003 0.9987; 0.1597 0.2465 0.9957; 0.9946 0.1601 0.2447; 0.1616 0.4056 0.2420; 0.9908 0.0000 0.4995; 0.1499 0.2513 0.4951; 0.9952 0.1662 0.7477; 0.1619 0.4069 0.7533; 0.0118 0.5058 0.9949; 0.1571 0.7560 0.0038; 0.0053 0.6777 0.2490; 0.1547 0.9271 0.2463; 0.9927 0.5001 0.5092; 0.1499 0.7612 0.5039; 0.9944 0.6691 0.7500; 0.1524 0.9225 0.7561; 0.3259 0.9989 0.0012; 0.4972 0.2530 0.0067; 0.3262 0.1771 0.2424; 0.5098 0.3963 0.2472; 0.5076 0.2430 0.4898; 0.3260 0.1553 0.7530; 0.3284 0.4882 0.0161; 0.4943 0.7531 0.9983; 0.5042 0.9287 0.2542; 0.5130 0.7562 0.5159; 0.4995 0.9201 0.7520; 0.8314 0.2535 0.9889; 0.6716 0.1575 0.2560; 0.6775 0.9953 0.5012; 0.8329 0.2496 0.5080; 0.6680 0.1603 0.7385; 0.8438 0.4217 0.7543; 0.6640 0.5006 0.0013; 0.8486 0.7512 0.9958; 0.8433 0.9200 0.2564; 0.6792 0.5010 0.5158; 0.8356 0.7484 0.5101; 0.6798 0.6749 0.7565; 0.8438 0.9141 0.7460", "La": "0.3322 0.0086 0.4912; 0.5143 0.3918 0.7517; 0.3241 0.6716 0.2423; 0.3271 0.4861 0.4760; 0.3247 0.6738 0.7500; 0.6701 0.0054 0.9940; 0.8508 0.4098 0.2497; 0.6697 0.6781 0.2497", "N": "0.9967 0.0047 0.1850; 0.1532 0.2451 0.1810; 0.9912 0.1625 0.4358; 0.1193 0.4024 0.4227; 0.9965 0.0069 0.6860; 0.1607 0.2430 0.6866; 0.9958 0.1647 0.9339; 0.1659 0.4101 0.9408; 0.0378 0.5236 0.1756; 0.1447 0.7744 0.1829; 0.9958 0.6630 0.4391; 0.1362 0.9133 0.4284; 0.0066 0.5018 0.6961; 0.1309 0.7697 0.6853; 0.0059 0.6657 0.9341; 0.1637 0.9192 0.9433; 0.3291 0.0086 0.1988; 0.5057 0.2337 0.1899; 0.3265 0.2089 0.4224; 0.5389 0.4022 0.4396; 0.3230 0.9914 0.7107; 0.4925 0.2014 0.6666; 0.3312 0.1676 0.9420; 0.4938 0.4181 0.9666; 0.3364 0.4626 0.2045; 0.4953 0.7844 0.1740; 0.3316 0.6961 0.4807; 0.5279 0.9078 0.4375; 0.3178 0.4796 0.6923; 0.5285 0.7639 0.6971; 0.3259 0.6587 0.9843; 0.4733 0.9078 0.9325; 0.6742 0.9968 0.2136; 0.8284 0.2208 0.1719; 0.6748 0.1606 0.4423; 0.8337 0.4151 0.4705; 0.6750 0.9962 0.6971; 0.8317 0.2522 0.6932; 0.6590 0.2016 0.9180; 0.8406 0.4221 0.9470; 0.6512 0.4880 0.1809; 0.8597 0.7668 0.1788; 0.6704 0.6632 0.4696; 0.8357 0.9106 0.4445; 0.6926 0.5150 0.7008; 0.8382 0.7527 0.6938; 0.6699 0.6708 0.9491; 0.8611 0.9060 0.9280"}}, "run_times": ["one phase's search with PET-MAD, and its r²SCAN+rVV10 relaxations in our DFT code (96 atoms): 172 s on 4 vCPUs (AMD EPYC).", "one phase's search with PET-MAD, and its r²SCAN+rVV10 relaxations in our DFT code (96 atoms): 126 s on 8 vCPUs (AMD EPYC).", "one phase's r²SCAN+rVV10 relaxations in our DFT code as a clamped film, with starts and steps from PET-MAD (96 atoms): 270 s on 8 vCPUs (AMD EPYC).", "r²SCAN+rVV10 relaxations and responses to fields and strains, for 1 phase, in our DFT code (96 atoms): 137 s on one H200.", "the phases relaxed again in r²SCAN, in our DFT code, with steps from PET-MAD (96 atoms): 82 s on 8 vCPUs (AMD EPYC).", "r²SCAN relaxations and responses to fields and strains, for 1 phase, in our DFT code (96 atoms): 102 s on one H200.", "the phases relaxed again in PBEsol, in our DFT code, with steps from PET-MAD (96 atoms): 98 s on 8 vCPUs (AMD EPYC).", "PBEsol relaxations and responses to fields and strains, for 1 phase, in our DFT code (96 atoms): 81 s on one H200.", "the phases relaxed again in LDA, in our DFT code, with steps from PET-MAD (96 atoms): 119 s on 8 vCPUs (AMD EPYC).", "LDA relaxations and responses to fields and strains, for 1 phase, in our DFT code (96 atoms): 76 s on one H200.", "HSE06 single points in our DFT code, with a search for lower electronic states (96 atoms): 17 s on one H200."]}